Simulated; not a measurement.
{"formula": "ScAg3Au12", "space_group": "P4/mmm", "property": "relaxed structure and formation energy", "method": {"name": "r²SCAN", "program": "dft", "known_error": "On alloys and other crystals with few anions or none in our tests, it missed measured formation enthalpies by 0.05 eV per atom and volumes by 1.5% on average. Its competing phases and elements may have used any of our builds. Put on one zero, their energies agreed within 0.13 meV per atom in nine of ten, but about one magnetic run in fifty ended in another state."}, "notes": ["A learned potential took the relaxation's first steps, and DFT finished it. No distortion of lower symmetry was looked for, except any that an order of spins or orbitals brings, so the crystal may be unstable against one.", "The values with spin–orbit coupling rest on a further run, with no atom moved. All the others leave it out.", "The hull is built from a list of measured and predicted phases of these elements, in the same method. Most of those were relaxed by a learned potential and then loosely by DFT, which in a few left the potential's cell as it was.", "In our tests the cohesive energies of 22 transition metals missed by 0.4 eV per atom on average, and a compound carries its elements' errors in proportion.", "The states at the Fermi level are averaged over about 0.1 eV.", "A label such as Ag1 counts that element's sites, in the structure's order.", "The formation energy is relative to hcp Sc (ferromagnetic in r²SCAN, unlike the real metal; the moments lower that metal by about 40 meV per Sc atom), fcc Ag and fcc Au.", "Our list of phases has no other structure of this formula, so none was compared."], "values": {"formation_energy_eV_per_atom": -0.191, "energy_above_hull_meV_per_atom": 33, "cohesive_energy_eV_per_atom": 3.55, "band_gap_eV": 0.0, "states_at_fermi_level_per_eV_per_atom": 0.34, "unenhanced_sommerfeld_coefficient_mJ_per_K2_per_mol_of_atoms": 0.8, "density_g_per_cm3": 16.13, "volume_Å3_per_atom": 17.58, "magnetic_order": "none", "formation_energy_with_spin_orbit_eV_per_atom": -0.195, "band_gap_with_spin_orbit_eV": 0.0, "states_at_fermi_level_with_spin_orbit_per_eV_per_atom": 0.35, "dimensions_of_bonding": 3, "is_polar": false, "nearest_neighbours_Å": {"Ag–Au": 2.9, "Au–Au": 2.9, "Sc–Au": 2.91}, "neighbours": {"Sc": "12 Au (8 at 2.91 and 4 at 2.93 Å) [cuboctahedron]", "Ag1 and Ag2": "12 Au at 2.90 to 2.94 Å [cuboctahedron]", "Au1": "8 Au at 2.91 Å and 4 Sc at 2.93 Å [cuboctahedron]", "Au2 and Au3": "8 Au at 2.90 to 2.93 Å and 4 Ag at 2.93 Å [cuboctahedron]", "Au4": "2 Sc at 2.91 Å, 8 Au (2 at 2.91 and 6 at 2.93 Å) and 2 Ag at 2.94 Å [cuboctahedron]", "Au5": "4 Ag at 2.90 Å and 8 Au (2 at 2.90, 2 at 2.91 and 4 at 2.93 Å) [cuboctahedron]"}, "lowest_mixture_of_other_formulas": [{"formula": "AgAu3", "space_group": "Pm-3m", "share_of_atoms": 0.583, "formation_energy_eV_per_atom": -0.06, "structure_is_from": "the Materials Project"}, {"formula": "ScAu4", "space_group": "I4/m", "share_of_atoms": 0.312, "formation_energy_eV_per_atom": -0.582, "structure_is_from": "the Materials Project"}, {"formula": "Ag2Au3", "space_group": "P4/m", "share_of_atoms": 0.104, "formation_energy_eV_per_atom": -0.071, "structure_is_from": "OQMD"}], "energy_above_that_mixture_meV_per_atom": 33}, "structure": {"cell": {"a": 4.146, "c": 16.365}, "sites": [["Sc", "1a", 0, 0, 0], ["Ag", "1b", 0, 0, 0.5], ["Ag", "2g", 0, 0, 0.2519], ["Au", "1c", 0.5, 0.5, 0], ["Au", "1d", 0.5, 0.5, 0.5], ["Au", "2h", 0.5, 0.5, 0.251], ["Au", "4i", 0, 0.5, 0.1246], ["Au", "4i", 0, 0.5, 0.3757]], "relaxed_in": "r²SCAN", "before_relaxation": {"source": "a calculated one from the Alexandria database", "space_group": "P4/mmm", "cell": {"a": 4.214, "c": 16.309}, "sites": [["Sc", "1a", 0, 0, 0], ["Ag", "1b", 0, 0, 0.5], ["Ag", "2g", 0, 0, 0.252], ["Au", "1c", 0.5, 0.5, 0], ["Au", "1d", 0.5, 0.5, 0.5], ["Au", "2h", 0.5, 0.5, 0.2511], ["Au", "4i", 0, 0.5, 0.1245], ["Au", "4i", 0, 0.5, 0.3759]]}}, "notes_on_the_results": {"notes": ["No lower state came from starting with parallel spins."]}, "run_times": {"relaxation_and_ground_state": ["The learned potential PET-MAD, first guess at the structure, which DFT may not use (16 atoms): 18 s on 4 vCPUs (AMD EPYC).", "r²SCAN single point, 4 runs (16 atoms): from 20 s (32 k-points, spin-polarised) to 61 s (144 k-points, spin-polarised, light settings) on 4 vCPUs (Intel Xeon), summing to 2.6 min.", "r²SCAN single point (16 atoms, 768 k-points): 12 s on 16 vCPUs (AMD EPYC).", "r²SCAN relaxation (16 atoms, 243 k-points, 4 steps): 26 s on 16 vCPUs (Intel Xeon).", "r²SCAN single point with band energies (16 atoms, 196 k-points, bands at 102 k-points): 10 s on 16 vCPUs (AMD EPYC).", "r²SCAN single point with density of states (16 atoms, 98 k-points, 784-point k-mesh for the density of states): 31 s on 16 vCPUs (Intel Xeon).", "r²SCAN+SOC single point with density of states (16 atoms, 98 k-points, 784-point k-mesh for the density of states): 81 s on 16 vCPUs (Intel Xeon).", "Together these used 54 vCPU-minutes."]}}